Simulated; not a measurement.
{"formula": "ZrCl4", "space_group": "P2/c", "property": "Seebeck coefficient against doping and temperature", "of": {"carriers": "electrons"}, "method": {"name": "Boltzmann equation at a constant relaxation time, on HSE06's bands with spin–orbit coupling, as our own script fitted them to its levels and r²SCAN's", "program": "The DFT code and BoltzTraP2 26.3.1", "known_error": "In our only tests with gaps over 1 eV in r²SCAN, on three oxides and TiCoSb, whose gaps reach 2.2 eV, it fell short of all 14 measured coefficients, typically by a third."}, "notes": ["BoltzTraP2 interpolated the bands from 135 k-points that symmetry leaves distinct, and misses further points near the edges by about 2 meV.", "Each mass is that of one parabolic band with as many electrons and the same conductivity or Seebeck coefficient.", "The values without an axis are for grains of all orientations side by side. In so low a symmetry the axes are the conductivity's principal ones, which are found anew at each doping and temperature.", "While one sign of carrier conducts, the coefficient depends on how the relaxation time changes with energy, and not on its length. The second set of values has scattering in proportion to the density of states, which in doped crystals missed measurements by more, nearly always falling short, and sometimes had the wrong sign.", "Doping only moves the Fermi level in the static crystal's bands, which is crude at 10²¹ per cm³. Phonon drag and polarons are left out, and whether the crystal can be so doped or so heated isn't calculated.", "The remaining notes are on the crystal's structure and ground state.", "The gap of a halide in r²SCAN+rVV10 is typically 25 to 35% too narrow, by our tests."], "caution": "Some of these results are doubtful; see the notes after them.", "values": {"net_doping_per_cm3": [1e+18, 1e+19, 1e+20, 1e+21], "seebeck_coefficient_microvolt_per_K": {"300 K": [-714, -516, -320, -142], "600 K": [-790, -592, -394, -198], "900 K": [-825, -626, -428, -230]}, "seebeck_coefficient_with_scattering_by_density_of_states_microvolt_per_K": {"300 K": [-634, -436, -242, -72], "600 K": [-736, -538, -341, -152], "900 K": [-789, -591, -393, -199]}, "seebeck_coefficient_by_axis_microvolt_per_K": {"best conducting": {"300 K": [-708, -510, -315, -137], "600 K": [-790, -591, -393, -199], "900 K": [-826, -628, -430, -232]}, "second": {"300 K": [-734, -536, -340, -157], "600 K": [-798, -600, -401, -203], "900 K": [-825, -626, -428, -228]}, "third": {"300 K": [-702, -504, -310, -134], "600 K": [-781, -582, -384, -189], "900 K": [-820, -622, -424, -226]}}, "conductivity_over_relaxation_time_1e18_per_ohm_m_s": {"300 K": [0.0073, 0.073, 0.72, 6.1], "600 K": [0.0045, 0.045, 0.44, 4.0], "900 K": [0.0032, 0.032, 0.31, 2.9]}, "conductivity_over_relaxation_time_by_axis_1e18_per_ohm_m_s": {"best conducting": {"300 K": [0.011, 0.11, 1.0, 8.7], "600 K": [0.0064, 0.064, 0.63, 5.6], "900 K": [0.0045, 0.045, 0.45, 4.1]}, "second": {"300 K": [0.006, 0.06, 0.59, 5.5], "600 K": [0.0041, 0.041, 0.41, 3.7], "900 K": [0.0029, 0.029, 0.29, 2.7]}, "third": {"300 K": [0.0053, 0.053, 0.52, 4.2], "600 K": [0.003, 0.03, 0.3, 2.6], "900 K": [0.002, 0.02, 0.2, 1.8]}}, "fermi_level_above_the_conduction_band_bottom_eV": {"300 K": [-0.15, -0.09, -0.03, 0.04], "600 K": [-0.37, -0.25, -0.13, 0.0], "900 K": [-0.61, -0.43, -0.25, -0.07]}, "conductivity_mass_in_electron_masses": {"300 K": [3.8, 3.8, 3.9, 4.6], "600 K": [6.3, 6.3, 6.3, 7.1], "900 K": [8.9, 8.9, 9.0, 9.7]}, "seebeck_mass_in_electron_masses": {"300 K": [5.5, 5.5, 5.6, 5.7], "600 K": [5.0, 5.0, 5.0, 4.7], "900 K": [4.3, 4.3, 4.3, 4.1]}, "highest_power_factor_over_relaxation_time_1e10_W_per_m_K2_s": {"300 K": 13, "600 K": 16, "900 K": 15}, "doping_at_that_power_factor_per_cm3": {"300 K": 7e+20, "600 K": 1e+21, "900 K": 1e+21}, "seebeck_coefficient_at_that_power_factor_microvolt_per_K": {"300 K": -164, "600 K": -198, "900 K": -230}, "gap_of_these_bands_eV": 4.77}, "structure": {"cell": {"a": 6.307, "b": 7.341, "c": 6.214, "beta": 109.05}, "sites": [["Zr", "2e", 0, 0.1672, 0.25], ["Cl", "4g", 0.2306, 0.1093, 0.9973], ["Cl", "4g", 0.2572, 0.3684, 0.4852]], "relaxed_in": "r²SCAN+rVV10", "starting_structure": "a measured one from the Crystallography Open Database"}, "ground_state": {"method": "r²SCAN+rVV10", "program": "dft", "energy_above_hull_meV_per_atom": 0, "magnetic_order": "none"}, "notes_on_the_results": {"notes": ["The bands are r²SCAN's, corrected by a fit to HSE06's own levels at 47 k-points. Near the edges the fit misses a point that is left out of it by about 2 meV, on average.", "The bands have a gap of 4.77 eV, against a gap of 3.92 eV in r²SCAN with spin–orbit coupling.", "Within 0.3 eV of their bottom, the conduction bands have minima at a point near k = (0.37, 0, −0.48) (2 valleys), at the zone-boundary point k = (0.5, 0, −0.5) (one valley, 0.03 eV higher), at Γ (one valley, 0.06 eV higher), at the zone-boundary point k = (0.5, 0.5, 0) (one valley, 0.06 eV higher) and further off at other points. Here k is in the reciprocal axes of the conventional cell. Valleys with a barrier of under 15 meV between them count as one.", "The highest power factor is sought among the dopings of 10¹⁷ to 10²¹ per cm³ that give the coefficient the carriers' own sign, and leave the Fermi level within 0.5 eV of the gap. At 600 and 900 K it is still rising at one of those limits."]}, "run_times": {"this_property": ["r²SCAN single point, 2 runs (10 atoms): 7 s (45 k-points) and 11 s (144 k-points) on 4 vCPUs (AMD EPYC).", "r²SCAN single point with band energies (10 atoms, 45 k-points, bands at 86 k-points): 8 s on 16 vCPUs (Intel Xeon).", "r²SCAN single point with band energies, 3 runs (10 atoms, 45 k-points): from 7 s (bands at 10 k-points) to 11 s (bands at 26 k-points) on 4 vCPUs (AMD EPYC), summing to 28 s.", "r²SCAN+SOC single point with band energies, 4 runs (10 atoms, 45 k-points): from 6 s (bands at 3 k-points) to 46 s (bands at 124 k-points) on 16 vCPUs, summing to 80 s.", "Gaussian-process model of a hybrid's correction to the bands, 3 runs: 2 to 3 s each on 4 vCPUs (Intel Xeon), summing to 7 s.", "HSE06+SOC single point with band energies, 2 runs (10 atoms, 20 k-points, light settings): 74 s (bands at 21 k-points) and 2.2 min (bands at 17 k-points) on 16 vCPUs (Intel Xeon).", "BoltzTraP2, band interpolation and Boltzmann transport (10 atoms, 18 bands, 135 irreducible k-points): 6 s on 4 vCPUs (Intel Xeon).", "BoltzTraP2, band interpolation and search for valleys (10 atoms, 18 bands, 135 irreducible k-points): 2 s on 4 vCPUs (Intel Xeon).", "Together these used 83 vCPU-minutes."]}}